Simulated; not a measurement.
{"formula": "RuIrZn6", "space_group": "Pmm2", "property": "optical response and colour of a metal", "method": {"name": "r²SCAN", "program": "dft", "known_error": "In our tests on 21 metals, its reflectance near 633 nm missed the measured one by 4 percentage points in the median, but by 19 to 28 in copper, TiN and AuAl₂, and in an earlier test by 38 in VN."}, "notes": ["The spectrum is that of independent particles, without local fields or spin–orbit coupling. The free electrons' damping isn't calculated, but taken as 0.1 eV. The transitions between bands are smeared by 0.1 eV, and their lifetimes, which would smooth peaks and dips, are left out.", "A reflectance is a flat surface's at normal incidence, and the colour is that of its mirror reflection in daylight. They and ε are means over polarisations. The film is free-standing and has that mean ε, and the sunlight is AM1.5G. The sphere is far smaller than the wavelength, and a value for a range is a mean over photon energy.", "The lowest plasmon is taken as the first energy at which ε₁ rises through zero with an ε₂ under 2, or under 5 if that zero is sharp. The strongest peak of energy loss can lie far higher. Over 8 eV ε₁ often grazes zero, so the plasmon can be many eV wide, and another zero could have counted. Its energy hasn't been tested against measurement."], "structure": {"cell": {"a": 4.25, "b": 5.255, "c": 4.85}, "sites": [["Ru", "1a", 0, 0, 0], ["Ir", "1d", 0.5, 0.5, 0.3231], ["Zn", "1b", 0, 0.5, 0.0104], ["Zn", "1c", 0.5, 0, 0.3072], ["Zn", "2g", 0, 0.2443, 0.5046], ["Zn", "2h", 0.5, 0.2526, 0.8199]], "relaxed_in": "r²SCAN", "starting_structure": "a calculated one from the Open Quantum Materials Database"}, "values": {"unscreened_plasma_energy_of_free_electrons_eV": 3.76, "least_unscreened_plasma_energy_over_polarisations_eV": 3.0, "polarisation_of_plasmon_and_onset": "along a", "lowest_plasmon_eV": 16.54, "interband_onset_eV": null, "reflectance_percent": {"450 nm": 51, "550 nm": 57, "633 nm": 58, "650 nm": 58}, "permittivity_at_633_nm": {"ε1": 0.2, "ε2": 23}, "interband_ε2": {"0.5 eV": 43, "0.75 eV": 48, "1 eV": 37, "1.25 eV": 31, "1.5 eV": 23, "2 eV": 23, "3 eV": 13, "5 eV": 11}, "colour_CIELAB": {"L*": 80, "a*": -1, "b*": 5, "C*": 5}, "sunlight_absorbed_by_an_opaque_piece_percent": 42, "daylight_through_a_10_nm_film_percent": 22, "width_of_hyperbolic_range_eV": 0.0, "absorption_of_a_small_sphere_in_water_um2_per_um3": {"400 to 700 nm": 15, "700 to 1350 nm": 4.5}, "mean_interband_ε2_from_800_to_2500_nm": 37}, "ground_state": {"method": "r²SCAN", "program": "dft", "energy_above_hull_meV_per_atom": 28, "magnetic_order": "none"}, "notes_on_the_results": {"notes": ["The free electrons' plasma energy is 3.76 eV (4.4 along a, 3.0 along b and 3.7 along c). The plasmon is given for light polarised along a, where the crystal conducts best. That polarisation's ε₁ first rises through zero at 3.60 eV, but with an ε₂ of 7.5 that is too damped to count as a plasmon. The lowest zero that is sharp, or has little loss, is the plasmon at 16.54 eV.", "Up to 8 eV, the mean ε₂ of the transitions between bands has a local peak of 50 at 0.7 eV. For light polarised along a, the ε₂ of the transitions between bands is already over 1 at 0.3 eV, the lowest energy that is looked at, so no onset is given. A clear window, in which it stays under 1 just above the plasmon, is looked for only where the plasmon lies under 5 eV.", "At 633 nm, by axis, ε is −9.6 + 20i along a, 2.4 + 27i along b and 7.8 + 23i along c. Depending on the polarisation, it reflects 64% along a, 57% along b and 52% along c, a contrast of 13 points by the unrounded values.", "The absorption of a small sphere of it in water has no strong, clear peak between 0.5 and 5 eV, but rises to 46 μm² per μm³ by 5 eV. The sphere's plasmon needs ε₁ near −3.5 and a small ε₂.", "From 0.42 eV to 2.38 eV, ε₁ is negative for one polarisation and positive for another, and that is the widest of several such stretches. But to count as hyperbolic it has to be larger in size than ε₂ in both, and no such range is 0.05 eV wide. Within that stretch it comes nearest at 1.48 eV, where ε is −15 + 30i along a, 13 + 22i along b and 7.2 + 20i along c."]}, "run_times": {"this_property": ["r²SCAN single point with independent-particle optics (8 atoms, 560 k-points, 280-point k-mesh for the optics, 99 bands, k·p interpolation between the k-points): 1.9 min on 4 vCPUs (AMD EPYC)."]}}